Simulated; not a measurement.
{"formula": "Tb(IO3)3", "space_group": "P2_1/c", "property": "relaxed structure and formation energy", "method": {"name": "r²SCAN", "program": "our DFT code", "known_error": "On compounds of trivalent lanthanides with 4f in the core in our tests, it missed measured volumes by 1.5% and five formation enthalpies by 0.1 eV per atom on average. Its competing phases and elements may have used any of our builds. Put on one zero, their energies agreed within 0.13 meV per atom in nine of ten, but about one magnetic run in fifty ended in another state."}, "notes": ["The values with spin–orbit coupling rest on a further run, with no atom moved. All the others leave it out. In our tests on six compounds, our DFT code and VASP differed by 0.01 eV per atom on average in the coupling's effect on the formation energy.", "The hull is built from a list of measured and predicted phases of these elements, in the same method. Most of those were relaxed by a learned potential and then loosely by DFT, which in a few left the potential's cell as it was.", "A label such as I1 counts that element's sites, in the structure's order.", "The relaxed crystal is itself among the listed phases, one from the Materials Project.", "Tb is calculated as trivalent, with its 4f electrons held in the core, so their moment and levels are left out. Its PAW file is pslibrary's, regenerated with an added f projector that was set by agreement with VASP.", "Holding 4f in the core leaves false steps in formation energy from one lanthanide to the next. In our tests against measurement, and relative to La₂O₃, the sesquioxides in plain r²SCAN are bound too weakly by 0.4 eV for each Pr, 0.25 for Nd and 0.1 for Sm, and too strongly by up to 0.1 for Tb to Er and 0.2 for Tm. Gd's and Lu's, with 4f in the valence, are 0.15 and 0.2 too weak on that scale. The steps are smaller in alloys. The energy above the hull mostly cancels these steps. A frozen 4f shell overstates the lanthanides' contraction. In our r²SCAN tests against measured cells, insulators' volumes were typically 2% too large with Pr or Nd and 1 to 2% too small with Dy to Tm, against 0.5% too large with Y, La or Lu. Tb's filled 4f level can really lie above the anions' bands, and narrow the gap greatly. Tb₂O₃'s measured optical gap is 3.8 eV (quoted by Gillen et al., arXiv:1208.0503), while in our test HSE06 gave 5.1 with Tb's 4f shell frozen.", "The gap in r²SCAN is usually too narrow, unless a real 4f level lies inside it.", "Its values with spin–orbit coupling are our DFT code's without it, plus the changes that VASP finds in r²SCAN, since our DFT code can't add it with our PAW files that hold 4f electrons in the core."], "structure": {"cell": {"a": 8.739, "b": 6.019, "c": 16.55, "beta": 114.61}, "sites": [["Tb", "4e", 0.1462, 0.2118, 0.1029], ["I", "4e", 0.0757, 0.185, 0.3563], ["I", "4e", 0.3564, 0.6478, 0.5213], ["I", "4e", 0.4185, 0.5985, 0.8012], ["O", "4e", 0.0569, 0.0583, 0.6882], ["O", "4e", 0.0915, 0.6083, 0.6691], ["O", "4e", 0.1184, 0.1222, 0.4704], ["O", "4e", 0.1288, 0.6211, 0.4892], ["O", "4e", 0.3432, 0.5877, 0.8883], ["O", "4e", 0.3423, 0.1746, 0.2557], ["O", "4e", 0.354, 0.0694, 0.9423], ["O", "4e", 0.3635, 0.0121, 0.6363], ["O", "4e", 0.3954, 0.0257, 0.1183]], "relaxed_in": "r²SCAN", "before_relaxation": {"source": "a calculated one from the Materials Project", "space_group": "P2_1/c", "cell": {"a": 8.704, "b": 5.964, "c": 16.451, "beta": 114.59}, "sites": [["Tb", "4e", 0.145, 0.2162, 0.1022], ["I", "4e", 0.0746, 0.1858, 0.3542], ["I", "4e", 0.3572, 0.649, 0.521], ["I", "4e", 0.4184, 0.5978, 0.8002], ["O", "4e", 0.0583, 0.0591, 0.6917], ["O", "4e", 0.0948, 0.6083, 0.6703], ["O", "4e", 0.1134, 0.1167, 0.468], ["O", "4e", 0.129, 0.6178, 0.4879], ["O", "4e", 0.3401, 0.5888, 0.8868], ["O", "4e", 0.3437, 0.1789, 0.2558], ["O", "4e", 0.3555, 0.0727, 0.9426], ["O", "4e", 0.3638, 0.0088, 0.6351], ["O", "4e", 0.3952, 0.0263, 0.1184]]}}, "values": {"formation_energy_eV_per_atom": -1.066, "energy_above_hull_meV_per_atom": 0, "band_gap_eV": 4.02, "gap_is_direct": false, "least_direct_gap_eV": 4.08, "density_g_per_cm3": 5.74, "volume_Å3_per_atom": 15.22, "magnetic_order_without_4f_moments": "none", "formation_energy_with_spin_orbit_eV_per_atom": -1.054, "band_gap_with_spin_orbit_eV": 3.97, "least_direct_gap_with_spin_orbit_eV": 3.99, "dimensions_of_bonding": 3, "is_polar": false, "nearest_neighbours_Å": {"I–O": 1.81, "Tb–O": 2.31}, "neighbours": {"Tb": "8 O (7 at 2.31 to 2.41 and 1 at 2.71 Å) [1 more O at 3.25 Å]", "I1 and I3": "3 O at 1.81 to 1.83 Å [IO₃ trigonal pyramid]", "I2": "4 O (1 at 1.83, 2 at 1.84 and 1 at 2.39 Å) [IO₃ trigonal pyramid]", "O1, O2, O3, O6, O8 and O9": "1 I at 1.81 to 1.83 Å and 1 Tb at 2.33 to 2.41 Å", "O4": "1 I at 1.84 Å and 2 Tb at 2.31 and 2.71 Å", "O5": "1 I at 1.82 Å", "O7": "2 I at 1.84 and 2.39 Å (105° apart)"}, "lowest_mixture_of_other_formulas": [{"formula": "I2O5", "space_group": "P2_1/c", "share_of_atoms": 0.754, "formation_energy_eV_per_atom": -0.221, "structure_is_from": "the Materials Project"}, {"formula": "Tb6IO12", "space_group": "R-3", "share_of_atoms": 0.244, "formation_energy_eV_per_atom": -3.175, "structure_is_from": "Alexandria"}, {"formula": "I2", "share_of_atoms": 0.003}], "energy_above_that_mixture_meV_per_atom": -125}, "measured": ["Measured on Tb(IO3)3 (phase not stated): density 5.75 g/cm³ (calculated X-ray density).", "Measured on Tb(IO3)3 (phase not stated): formation enthalpy -326 kcal/mol (298 K).", "Measured on Tb(IO3)3 (phase not stated): formation enthalpy -1.087 eV/atom (298.15 K).", "Measured: volume 15.23 Å³/atom (diffraction)."], "notes_on_the_results": {"notes": ["DFT reaches this structure both by itself and after a learned potential has taken the relaxation's first steps. No distortion of lower symmetry was looked for, except any that an order of spins or orbitals brings, so the crystal may be unstable against one.", "Through its 8 O, Tb shares edges with 1 Tb and 1 I, and corners with 6 I. Through its 3 O, I1 shares corners with 3 Tb. Through its 4 O, I2 shares edges with 1 Tb and 1 I, and a corner with 1 Tb. Through its 3 O, I3 shares corners with 2 Tb.", "The strongest bonds, judged by their lengths, form a three-dimensional network, which would be layers without the I–O bonds of 2.39 Å or more.", "The formation energy is relative to hcp Tb (taken without spin, though weak 5d moments would lower that metal by about 20 meV per atom in r²SCAN with 4f frozen), solid I₂ and O₂ molecules.", "Another structure of this formula, a measured one (COD 1536514) in space group P2_1/c too, lies 5 meV per atom above the crystal, which counts as a tie, and has nearly the same volume.", "No moments survive from a start with parallel spins.", "The band gap is indirect, from Γ to the zone-boundary point k = (0.5, 0, 0). The least direct gap lies at Γ. Here k is in the reciprocal axes of the conventional cell.", "In VASP's r²SCAN, the gap with spin–orbit coupling is 3.95 eV, against 4.00 eV without it."]}, "run_times": {"relaxation_and_ground_state": ["The learned potential PET-OMat, first guess at the structure, which DFT may not use (52 atoms): 17 s on 4 vCPUs (AMD EPYC).", "Our DFT code, r²SCAN single point, 3 runs (52 atoms): from 25 s (18 k-points, spin-polarised) to 27 s (48 k-points) on 16 vCPUs (AMD EPYC), summing to 78 s.", "Our DFT code, r²SCAN relaxation, 2 runs (52 atoms): 22 s (8 k-points, 6 steps) and 29 s (12 k-points, 8 steps) on 16 vCPUs (AMD EPYC).", "Our DFT code, r²SCAN single point with band energies, 2 runs (52 atoms, 18 k-points): 26 s (bands at 22 k-points) and 34 s (bands at 42 k-points) on 16 vCPUs (AMD EPYC)."]}}